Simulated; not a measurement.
{"formula": "Ba4Bi2O", "space_group": "I4/mmm", "property": "shifts of the vibrations at Γ with pressure", "method": {"name": "harmonic modes at Γ, from force constants by displacements in r²SCAN+rVV10, in cells with 2% less and more volume, with the shape and atoms relaxed", "program": "The DFT code, with our own scripts for the modes and their slopes", "known_error": "In our tests on 14 insulators without moments, half of 62 measured slopes, all under 10 cm⁻¹ per GPa, were met within 0.4, and nine in ten within 1.1."}, "notes": ["A Grüneisen parameter is −d ln ν/d ln V, and a slope is that times the frequency over the bulk modulus, both at zero pressure and 0 K.", "A line whose frequency is imaginary or zero is given no shift.", "Under 50 cm⁻¹ neither a Grüneisen parameter nor a slope counts as a value, since a small error in the forces can change them much.", "In our tests, two codes' Grüneisen parameters differed by up to 0.15 for lines above 170 cm⁻¹, and mostly by up to 0.4 for those from 90 to 150, and none under 90 was compared. For a line near 90 cm⁻¹ that pressure softens fast, they were −5.9 and −4.4.", "Polar modes are taken at their transverse frequencies.", "A negative frequency is an imaginary one.", "The vibrations are calculated without spin–orbit coupling, which can shift them with such heavy atoms.", "The remaining notes are on the crystal's structure and ground state.", "The ground state's two gaps alone don't show whether spin–orbit coupling has inverted the bands.", "Without spin–orbit coupling, the gap in r²SCAN+rVV10 of a compound of Pb, Bi or Po can be far wider than the real one, as it is in PbTe and Bi₂Te₃.", "With spin–orbit coupling a gap in r²SCAN+rVV10 is usually too narrow, unless the bands are inverted, so it needn't be nearer the real one than the gap without."], "caution": "Some of these results are doubtful; see the notes after them.", "values": {"highest_mode_slope_cm-1_per_GPa": null, "highest_mode_gruneisen_parameter": null, "least_gruneisen_parameter_of_modes_from_50_cm-1": null, "modes": [{"frequency_cm-1": -79, "symmetry": "A2u", "allowed_in": "infrared", "gruneisen_parameter": null, "slope_cm-1_per_GPa": null, "kinetic_energy_and_motion": "O 60%, Ba 39%; stretches Ba–O"}, {"frequency_cm-1": 47, "symmetry": "Eg", "allowed_in": "Raman", "gruneisen_parameter": null, "slope_cm-1_per_GPa": null, "kinetic_energy_and_motion": "Bi 69%, Ba 31%"}, {"frequency_cm-1": 55, "symmetry": "Eu", "allowed_in": "infrared", "gruneisen_parameter": null, "slope_cm-1_per_GPa": null, "kinetic_energy_and_motion": "Ba 94%"}, {"frequency_cm-1": 57, "symmetry": "B2u", "allowed_in": "neither Raman nor infrared", "gruneisen_parameter": null, "slope_cm-1_per_GPa": null, "kinetic_energy_and_motion": "Ba 100%"}, {"frequency_cm-1": 66, "symmetry": "Eu", "allowed_in": "infrared", "gruneisen_parameter": null, "slope_cm-1_per_GPa": null, "kinetic_energy_and_motion": "Bi 51%, Ba 48%"}, {"frequency_cm-1": 73, "symmetry": "Eg", "allowed_in": "Raman", "gruneisen_parameter": null, "slope_cm-1_per_GPa": null, "kinetic_energy_and_motion": "Ba 69%, Bi 31%"}, {"frequency_cm-1": 77, "symmetry": "A1g", "allowed_in": "Raman", "gruneisen_parameter": null, "slope_cm-1_per_GPa": null, "kinetic_energy_and_motion": "Bi 59%, Ba 41%"}, {"frequency_cm-1": 86, "symmetry": "A1g", "allowed_in": "Raman", "gruneisen_parameter": null, "slope_cm-1_per_GPa": null, "kinetic_energy_and_motion": "Ba 59%, Bi 41%"}, {"frequency_cm-1": 87, "symmetry": "A2u", "allowed_in": "infrared", "gruneisen_parameter": null, "slope_cm-1_per_GPa": null, "kinetic_energy_and_motion": "Bi 56%, Ba 42%"}, {"frequency_cm-1": 107, "symmetry": "Eu", "allowed_in": "infrared", "gruneisen_parameter": null, "slope_cm-1_per_GPa": null, "kinetic_energy_and_motion": "Ba 95%"}, {"frequency_cm-1": 147, "symmetry": "A2u", "allowed_in": "infrared", "gruneisen_parameter": null, "slope_cm-1_per_GPa": null, "kinetic_energy_and_motion": "Ba 63%, O 36%"}, {"frequency_cm-1": 202, "symmetry": "Eu", "allowed_in": "infrared", "gruneisen_parameter": null, "slope_cm-1_per_GPa": null, "kinetic_energy_and_motion": "O 94%; stretches Ba–O"}], "bulk_modulus_GPa": 37, "percent_change_of_axes_for_1_percent_of_volume": {"a": 0.3, "c": 0.39}}, "structure": {"cell": {"a": 5.285, "c": 18.475}, "sites": [["Ba", "4c", 0, 0.5, 0], ["Ba", "4e", 0, 0, 0.1693], ["Bi", "4e", 0, 0, 0.3615], ["O", "2a", 0, 0, 0]], "relaxed_in": "r²SCAN+rVV10", "starting_structure": "a calculated one from the Open Quantum Materials Database"}, "ground_state": {"method": "r²SCAN+rVV10", "program": "dft", "energy_above_hull_meV_per_atom": 0, "magnetic_order": "none"}, "notes_on_the_results": {"notes": ["An imaginary frequency means that in r²SCAN+rVV10 the crystal would distort along that vibration. Moving the atoms along the vibration at 79i cm⁻¹ would lower the space group to I4mm.", "No shift counts as a value, since the structure is unstable as calculated.", "Its harmonic spectrum, by frozen waves, has a mode of 79i cm⁻¹ at Γ, so the crystal may distort at 0 K, and all of this is for the undistorted structure."]}, "run_times": {"this_property": ["r²SCAN+rVV10 relaxation in a fixed cell, 5 runs (7 atoms, 147 k-points): from 3 s (1 step) to 8 s (3 steps) on 16 vCPUs (AMD EPYC), summing to 29 s.", "r²SCAN+rVV10 finite-difference Γ-point phonons with their ground state, 3 runs (7 atoms, 100 k-points): 26 to 41 s each on 16 vCPUs, summing to 1.7 min.", "Together these used 35 vCPU-minutes."]}}